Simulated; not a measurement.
{"formula": "Zn9In3Ga2", "space_group": "Immm", "property": "orbital make-up of the electronic states", "method": {"name": "r²SCAN, with Löwdin's projections of the states", "program": "our DFT code", "known_error": "In our tests on 61 crystals, our DFT code and VASP agreed within 0.05 eV on a centre and 1 point on a share nine times in ten, but another choice of orbitals often changes a share by 10 to 60% of itself, and typically moves a centre by 0.1 eV, or by 0.3 for an early metal's d and 0.7 for a metal's p."}, "notes": ["Our DFT code projects the states on free atoms' orbitals, made orthogonal by Löwdin's method, and our own script averages over energy, so counts and shares are approximate.", "A shell's centre is the mean energy of the middle 80% of its filled states, over all its element's atoms, and its marks are the means around their 10% and 90% points. Its count includes its share of the bonds, so a formally empty shell has one too.", "In our tests against measurement (in arXiv:1505.05245 and arXiv:2007.11150), r²SCAN put the d states of Zn and Cd 1.6 to 3.2 eV too high.", "Energies are from the Fermi level, and states are counted down to −17 eV. A shell may have gaps between its marks, so its centre is a mean and needn't be a level. Weight in a distant band can pull a mark far out, and the centre too.", "Densities of states are of both spins, and are converged to about 5%, except beside narrow peaks and in dips. Those at the Fermi level are averaged over about 0.1 eV, so beside a steep edge they take in its tail.", "These states are calculated without spin–orbit coupling, which would split In 5p."], "caution": "Some of these results are doubtful; see the notes after them.", "values": {"filled_shells": {"Zn 3d": {"electrons_per_atom": 10.0, "centre_eV": -7.73, "lower_mark_eV": -8.2, "upper_mark_eV": -7.3}, "In 5s": {"electrons_per_atom": 1.6, "centre_eV": -4.92, "lower_mark_eV": -8.9, "upper_mark_eV": -1.2}, "In 5p": {"electrons_per_atom": 2.5, "centre_eV": -3.87, "lower_mark_eV": -8.3, "upper_mark_eV": -0.7}, "Ga 4s": {"electrons_per_atom": 1.6, "centre_eV": -6.27, "lower_mark_eV": -9.7, "upper_mark_eV": -1.7}, "Ga 4p": {"electrons_per_atom": 2.9, "centre_eV": -3.71, "lower_mark_eV": -8.1, "upper_mark_eV": -0.6}}, "states_at_the_fermi_level_per_eV_per_atom": 0.32, "mean_states_per_eV_per_atom_in_ranges_from_the_fermi_level": {"−1.5 to 0 eV": 0.33, "−0.3 to 0 eV": 0.33, "0 to 0.3 eV": 0.33, "0 to 1.5 eV": 0.32}, "shares_at_the_fermi_level_percent": {"In 5p": 24, "Ga 4p": 20, "In 5s": 8, "Ga 4s": 3, "Zn 3d": 2, "the rest": 43}, "states_at_the_fermi_level_per_eV_per_atom_of_its_element": {"Zn 3d": 0.009, "In 5s": 0.12, "In 5p": 0.36, "Ga 4s": 0.064, "Ga 4p": 0.46}}, "structure": {"cell": {"a": 4.038, "b": 10.117, "c": 12.158}, "sites": [["Zn", "2a", 0, 0, 0], ["Zn", "8l", 0, 0.1262, 0.3554], ["Zn", "8l", 0, 0.2115, 0.1517], ["In", "2d", 0.5, 0, 0.5], ["In", "4j", 0.5, 0, 0.2089], ["Ga", "4h", 0, 0.3194, 0.5]], "relaxed_in": "r²SCAN", "starting_structure": "a calculated one from the Alexandria database"}, "ground_state": {"method": "r²SCAN", "program": "our DFT code", "energy_above_hull_meV_per_atom": 98, "magnetic_order": "none"}, "notes_on_the_results": {"notes": ["Within 1.5 eV of the Fermi level the density of states, per eV and atom and averaged over about 0.1 eV, is highest (0.35) at −0.05 eV. Within 1.5 eV of the Fermi level it is lowest (0.29) at +0.55 eV.", "The rest of the states lies in shells that aren't named, such as most elements' outer s, or in no orbital, as between the atoms. At the Fermi level it is so large that the named shells are a poor description. Most metals' empty p shells aren't projected on, so their neighbours' counts and shares take in part of that weight."]}, "run_times": {"this_property": ["Our DFT code, r²SCAN single point with density of states (14 atoms, 10×10×10 k-mesh, 18×18×18 k-mesh for the density of states): 2.2 min on 16 vCPUs (Intel Xeon)."]}}